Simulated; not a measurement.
{"formula": "CsGdTe4", "space_group": "P4/nbm", "property": "altermagnetism and spin splitting", "method": {"name": "r²SCAN+rVV10", "program": "dft", "known_error": "Its classing of a given order agreed with a second analysis for all 137 antiferromagnets in our tests, so it is as sure as the calculated order and structure."}, "notes": ["In the calculated order, spins are opposed in half of the Gd–Gd pairs at 4.86 Å and in all at 6.88 Å. The real crystal's pattern can be another.", "The values leave out spin–orbit coupling.", "The remaining notes are on the crystal's structure and ground state.", "r²SCAN+rVV10 can choose the wrong magnetic order, or give one to a crystal that really has none."], "caution": "The crystal's structure or ground state is in some doubt; see the notes after the results.", "values": {"is_altermagnet": false, "largest_spin_moment_within_a_sphere_μB": 7.07}, "structure": {"origin_choice": 2, "cell": {"a": 6.879, "c": 9.424}, "sites": [["Cs", "2a", 0.25, 0.25, 0], ["Gd", "2b", 0.25, 0.25, 0.5], ["Te", "8m", 0.1061, 0.8939, 0.3048]], "relaxed_in": "r²SCAN+rVV10", "starting_structure": "a measured one from the Crystallography Open Database"}, "ground_state": {"method": "r²SCAN+rVV10", "program": "dft", "energy_above_hull_meV_per_atom": 0, "magnetic_order": "antiferromagnetic"}, "notes_on_the_results": {"notes": ["It isn't an altermagnet, since a translation takes one spin's atoms to the other's, which makes the two spins' bands the same at every k-point. None of the orders that were searched is one.", "The remaining notes are on the crystal's structure and ground state.", "In r²SCAN+rVV10, a gap as narrow as this crystal's is often half the real one, or less."]}}